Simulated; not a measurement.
{"formula": "C14H12CuN4O4", "space_group": "P2_1/c", "property": "magnetic ground state among collinear orders", "method": {"name": "r²SCAN+rVV10", "program": "dft", "known_error": "On insulators without a U in our tests, it told rightly whether a magnet has a net moment or is an antiferromagnet in 124 of 135, missed measured ordered moments by 0.4 μB on average, and gave an order to 9 of 22 that really have none. Its competing phases and elements may have used one too. Put on one zero, their energies agreed within 0.13 meV per atom in nine of ten, but about one magnetic run in fifty ended in another state."}, "notes": ["The moments are spins alone, and a site's is that within a sphere whose radius is about 0.4 of its atom's shortest bond.", "A label such as O1 counts that element's sites, in the structure's order.", "r²SCAN binds monovalent Cu in oxides too weakly against divalent Cu and the metal, by about 0.1 eV for each Cu atom in our test against measurement. So it makes Cu₂O unstable against CuO and Cu, though the real one is stable.", "Without a U, the gap in r²SCAN+rVV10 of a compound with moments on an open d shell can be several times too narrow."], "caution": "Some of these results are doubtful; see the notes after them.", "values": {"magnetic_order": "ferromagnetic", "kind_of_order_is_decided_in_this_method": false, "net_moment_μB_per_formula_unit": 1.0, "magnetisation_T": 0.035, "site_moments_μB": {"Cu": 0.65, "O1": 0.07, "N1": 0.05}, "list_of_orders": [{"order": "spins opposed in none of the Cu–Cu pairs at 6.65 Å and all at 8.00 Å", "energy_meV_per_magnetic_atom": 0.0}, {"order": "parallel spins", "energy_meV_per_magnetic_atom": 0}, {"order": "spins opposed in half of the Cu–Cu pairs at 6.65 Å and none at 8.00 Å", "energy_meV_per_magnetic_atom": 0.0}, {"order": "spins opposed in half of the Cu–Cu pairs at 6.65 Å and all at 8.00 Å", "energy_meV_per_magnetic_atom": 0.0}, {"order": "spins opposed in all of the Cu–Cu pairs at 6.65 Å and all at 8.00 Å", "energy_meV_per_magnetic_atom": 0.1}]}, "structure": {"cell": {"a": 8, "b": 10.231, "c": 8.489, "beta": 107.49}, "sites": [["Cu", "2a", 0, 0, 0], ["C", "4e", 0.0422, 0.2421, 0.9134], ["C", "4e", 0.2291, 0.5019, 0.2867], ["C", "4e", 0.3206, 0.0026, 0.4769], ["C", "4e", 0.3266, 0.6417, 0.4854], ["C", "4e", 0.384, 0.0369, 0.3478], ["C", "4e", 0.4346, 0.6502, 0.3883], ["C", "4e", 0.4365, 0.5329, 0.1286], ["O", "4e", 0.0525, 0.6457, 0.6567], ["O", "4e", 0.1402, 0.2436, 0.0575], ["N", "4e", 0.1997, 0.5489, 0.4212], ["N", "4e", 0.3696, 0.5618, 0.2615], ["H", "4e", 0.0321, 0.1717, 0.3327], ["H", "4e", 0.1596, 0.0769, 0.7097], ["H", "4e", 0.1808, -0.0004, 0.4579], ["H", "4e", 0.2947, 0.0652, 0.2294], ["H", "4e", 0.3301, 0.6944, 0.596], ["H", "4e", 0.451, 0.2092, 0.103]], "relaxed_in": "r²SCAN+rVV10", "starting_structure": "a measured one from the Crystallography Open Database"}, "ground_state": {"method": "r²SCAN+rVV10", "program": "dft", "energy_above_hull_meV_per_atom": 240}, "notes_on_the_results": {"notes": ["By their coarse meshes of k-points, the list's energies can be several meV off.", "The lowest orders that were compared lie within 1 meV per magnetic atom of each other, so in this method the crystal would order only below about 10 K, if at all, unless other pairs of spins couple more strongly.", "The magnetic order is undecided, since the lowest states are too close to rank with confidence. One of them has opposed spins and no net moment, and the values are for another.", "This is the lowest state found from seven collinear starts. The list's distances and energies, per Cu, are from rougher runs with fewer k-points, on the structure relaxed from parallel spins. The list leaves out further states, from +0.1 up."]}}